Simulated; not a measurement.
{"formula": "V4InAl", "space_group": "P4/mmm", "property": "magnetic ground state among collinear orders", "method": {"name": "r²SCAN", "program": "dft", "known_error": "On metals of V to Ni other than oxides and halides in our tests, it told rightly whether a magnet has a net moment or is an antiferromagnet in 82 of 96, made strong magnets' net moments 14% too large on average, and gave moments to 13 of 22 that have no magnetic order. Its competing phases and elements may have used any of our builds. Put on one zero, their energies agreed within 0.13 meV per atom in nine of ten, but about one magnetic run in fifty ended in another state."}, "notes": ["The moments are spins alone, and a site's is that within a sphere whose radius is about 0.4 of its atom's shortest bond.", "A label such as V1 counts that element's sites, in the structure's order.", "Plain r²SCAN's moments in the antiferromagnetic metals that we tested were about right where the measured ones are large, but 1 to 2 μB too high where those are about 2 μB or less. Plain r²SCAN also gives moments, small or large, to many metals that have no magnetic order."], "caution": "Some of these results are doubtful; see the notes after them.", "values": {"magnetic_order": "antiferromagnetic", "kind_of_order_is_decided_in_this_method": true, "net_moment_μB_per_formula_unit": 0.0, "site_moments_μB": {"V1": [1.02, -1.02], "V2": [1.27, -1.27]}, "list_of_orders": [{"order": "the ground state's order (spins opposed in all of the V1–V2 pairs at 2.49 Å and none of the V2–V2 pairs at 3.15 Å)", "energy_meV_per_magnetic_atom": -5.7}, {"order": "spins opposed in all of the V2–V2 pairs at 3.15 Å (0.5 μB on only half of the V)", "energy_meV_per_magnetic_atom": -1.2}, {"order": "no moments", "energy_meV_per_magnetic_atom": 0}]}, "structure": {"cell": {"a": 3.183, "c": 9.036}, "sites": [["V", "2g", 0, 0, 0.3304], ["V", "2h", 0.5, 0.5, 0.1986], ["In", "1a", 0, 0, 0], ["Al", "1d", 0.5, 0.5, 0.5]], "relaxed_in": "r²SCAN", "starting_structure": "a calculated one from the Open Quantum Materials Database"}, "ground_state": {"method": "r²SCAN", "program": "dft", "energy_above_hull_meV_per_atom": 86}, "notes_on_the_results": {"notes": ["By their coarse meshes of k-points, the list's energies can be several meV off.", "Spins are opposed in all of the V1–V2 pairs at 2.55 Å and in all of the V1–V1 pairs at 3.06 Å. The spins form alternating (001) layers, 1.2 to 3.6 Å apart.", "This is the lowest state found from 28 collinear starts. The list's distances and energies, per V, are from rougher runs with fewer k-points, on the structure relaxed from parallel spins. With the two compared states relaxed and with the full k-points, this state lies 10.6 meV per V below the state without moments."]}}